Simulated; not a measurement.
{"material": "amorphous Zr₅₉Si₃₁La₁₀ oxide", "family": "amorphous high-κ oxides", "design": {"base": "Zr", "second": "La", "second_percent": 10, "third": "Si", "third_percent": 31, "fourth": null, "fourth_percent": 0, "nitrogen": 0}, "nominal_atomic_percent": {"La": 3.39, "O": 66.1, "Si": 10.51, "Zr": 20.0}, "method": "The learned potential PET-MAD-S 1.6 cooled 6 melts of about 100 atoms (starting temperature 4100 to 4500 K) at 89 to 99 K/ps, with its pressure corrected to DFT's, to 45% of their starting temperature, and then to 300 K in a few ps. r²SCAN+rVV10 then relaxed each glass's atoms and volume at 0 K. Springs kept the hot anions from pairing. So fast a quench leaves more disorder than a real glass has, and the composition may really crystallise or unmix. VASP then calculated the cells in r²SCAN+rVV10 at one k-point, without spin. A cell counts as relaxed if no force is over 0.15 eV/Å. A learned potential proposes how the ions follow a strain or a field, and directions in which it slides are pinned. That can leave one cell's modulus a fifth too high. The moduli are Voigt's averages, an upper bound. Neighbours are counted within 1.32 times the cation's usual distance to its three nearest anions, and their means are over the cations. The mean bond length averages each kind of bond's median. The formation energy is from the elements' crystals and molecules, whose runs had their own cutoff and k-meshes, with no correction. The electrons' responses are plain r²SCAN's. The spectrum is of independent electrons on a finer mesh, with the empty bands raised by HSE06's shift. Tauc's line is fitted where α is 30,000 to 200,000 per cm, and no gap is given where it ends well below the cells' lowest transitions. The index is at 633 nm, from ε∞ in a finite field, with that spectrum's dispersion.", "check_against_measurements": {"summary": "Against measurements on dense films and bulk glasses of oxides and oxynitrides, this method's mean error, and its root-mean-square error in a change, were: density 1% low and 5% (45 cases); Young's modulus 18% low and 21% (29 cases); index 1% high and 3% (34 cases); dielectric constant κ 3% low and 37% (76 cases); Tauc gap 13% low and 23% (31 cases, and 1 with no value). Over amorphous materials of all sorts, they were 1% high and 2% for 50 bond lengths, and 1% high and 13% for 53 coordination numbers. No formation energy or thermal conductivity was compared.", "properties": {"density": {"bar": "met", "least_change_taken_as_resolved": "12%"}, "Young's modulus": {"bar": "missed, with an error in a change of 21% (23% among films), against a bar of 11% and 64% for predicting no change", "least_change_taken_as_resolved": "26%"}, "refractive index": {"bar": "missed, with an error in a change of 4.1% among films, against a bar of 3.5% and 19% for predicting no change", "least_change_taken_as_resolved": "7%"}, "dielectric constant κ": {"bar": "missed, with an error in a change of 37% (45% among films), against a bar of 15% and 90% for predicting no change", "least_change_taken_as_resolved": "57%"}, "Tauc gap": {"bar": "missed, with an error in a change of 23%, against a bar of 9% and 39% for predicting no change", "least_change_taken_as_resolved": "26%"}, "mean bond length": {"bar": "missed, with an error in a change of 2.7% among films, against a bar of 2% and 22% for predicting no change", "least_change_taken_as_resolved": "4%"}, "mean coordination number": {"bar": "missed, with an error in a change of 13% (15% among films), against a bar of 10% and 69% for predicting no change", "least_change_taken_as_resolved": "17%"}}}, "known_limit": "In the comparison with measurements, five of nine films with much La or Zr had a calculated κ of 1.6 to 1.8 times the measured one, though two of LaLuO₃ had a third too little. So a rise in κ that comes from adding either may not be real.", "density_g_per_cm3": {"mean": 4.664, "standard_error": 0.081, "cells": 6}, "youngs_modulus_gpa": {"mean": 107.618, "standard_error": 5.0, "cells": 6}, "refractive_index": {"mean": 1.969, "standard_error": 0.021, "cells": 4}, "static_dielectric_constant": {"mean": 16.462, "standard_error": 0.828, "cells": 4}, "tauc_gap_ev": {"mean": 5.413, "standard_error": 0.03, "cells": 4}, "mean_coordination": {"mean": 5.759, "standard_error": 0.054, "cells": 6}, "mean_bond_length_angstrom": {"mean": 2.076, "standard_error": 0.007, "cells": 6}, "formation_energy_ev_per_atom": {"mean": -3.444, "standard_error": 0.013, "cells": 6}, "reuss_lower_bound_on_youngs_modulus_gpa": 96.224, "neighbours": {"La": {"O": {"number": 7.85, "median_distance_angstrom": 2.571}}, "O": {"La": {"number": 0.396, "median_distance_angstrom": 2.571}, "Si": {"number": 0.649, "median_distance_angstrom": 1.635}, "Zr": {"number": 1.907, "median_distance_angstrom": 2.124}}, "Si": {"O": {"number": 4.079, "median_distance_angstrom": 1.635}}, "Zr": {"O": {"number": 6.292, "median_distance_angstrom": 2.124}}}, "spectrum": {"note": "Near and below the gap it includes the defect states that so fast a quench leaves.", "photon_energy_ev": [4.4, 4.9, 5.4, 5.9, 6.4, 6.9, 7.4, 7.9, 8.4], "epsilon_2": [0.0, 0.0, 0.025, 0.381, 1.414, 2.817, 3.771, 4.104, 4.229]}, "notes_on_the_results": {"remarks": ["HSE06's highest filled and lowest empty levels at Γ, which may be a defect's, lie 5.37, 5.53, 5.31, 5.25 eV apart in the cells. It puts the six levels on each side of the gap 1.18 eV further apart, on average, than r²SCAN does.", "Tauc's line is fitted to the cells' mean r²SCAN spectrum of independent electrons, raised by that much, where α is 30,000 to 200,000 cm⁻¹. α first reaches 10,000 cm⁻¹ at 5.60 eV and 100,000 cm⁻¹ at 6.15 eV.", "The cells' own indices are 1.921, 1.960, 2.021, 1.973, and those cells' mean density is 4.664 g/cm³."]}, "run_times": ["melt and quench on the learned potential PET-MAD-S 1.6 (with VASP's single points, to correct its pressure), 6 runs (98 to 103 atoms): 5,881 to 10,558 s each on 4 vCPUs (AMD EPYC).", "r²SCAN+rVV10 relaxation in VASP, 6 runs (98 to 103 atoms): 426 to 1,078 s each on 16 vCPUs (AMD EPYC).", "r²SCAN response to a field in VASP, 4 runs (98 to 103 atoms): 1,697 to 3,085 s each on 16 vCPUs (AMD EPYC).", "r²SCAN+rVV10 force constants in VASP, 4 runs (98 to 103 atoms): 647 to 1,164 s each on 16 vCPUs (AMD EPYC).", "r²SCAN+rVV10 elastic constants in VASP, 6 runs (98 to 103 atoms): 601 to 1,430 s each on 16 vCPUs (AMD EPYC, Intel Xeon).", "HSE06 levels in VASP, 4 runs (98 to 103 atoms): 223 to 343 s each on 16 vCPUs (AMD EPYC).", "r²SCAN optical spectrum in VASP, 4 runs (98 to 103 atoms): 633 to 920 s each on 16 vCPUs (AMD EPYC, Intel Xeon)."]}